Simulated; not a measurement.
{"formula": "Mg2NiCu4Zn", "space_group": "P4/mmm", "property": "Bader charges", "method": {"name": "r²SCAN, with Bader's analysis of the density", "program": "our DFT code", "known_error": "In our tests on over 100 crystals, our DFT code's and VASP's mean charges of an element differed by 0.01 e in the median, and by about 0.3 e at most, in perchlorates, where our DFT code's match a calculation with all the electrons."}, "notes": ["A Bader charge is not an oxidation state: in a salt it's usually smaller, and in an alloy it also counts how the atoms share the space.", "Our own script averages the atoms' charges, and gives any maximum of the density on a bond between two like atoms of a non-metal or metalloid to those atoms.", "Electrons between the atoms, as in an electride, count as an atom's unless the density has a maximum there."], "caution": "The crystal's structure or ground state is in some doubt; see the notes after the results.", "values": {"mean_charges_e": {"Mg": 1.59, "Ni": -0.54, "Cu": -0.58, "Zn": -0.32}, "mean_basin_volumes_Å3": {"Mg": 5.2, "Ni": 15.1, "Cu": 15.8, "Zn": 15.6}}, "structure": {"cell": {"a": 3.815, "c": 7.152}, "sites": [["Mg", "1a", 0, 0, 0], ["Mg", "1d", 0.5, 0.5, 0.5], ["Ni", "1b", 0, 0, 0.5], ["Cu", "4i", 0, 0.5, 0.2549], ["Zn", "1c", 0.5, 0.5, 0]], "relaxed_in": "r²SCAN", "starting_structure": "a calculated one from the Open Quantum Materials Database"}, "ground_state": {"method": "r²SCAN", "program": "our DFT code", "energy_above_hull_meV_per_atom": 115, "magnetic_order": "none"}, "notes_on_the_results": {"notes": ["The remaining notes are on the crystal's structure and ground state.", "The crystal's relaxation moved far from the starting structure."]}, "run_times": {"this_property": ["Our DFT code, r²SCAN single point with Bader charges (8 atoms, 810 k-points): 16 s on 4 vCPUs (Intel Xeon)."]}}